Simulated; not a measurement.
{"formula": "BaFe2F7", "space_group": "P-1", "property": "orbital make-up of the electronic states", "method": {"name": "r²SCAN+U (U = 2.5 eV on Fe), with Löwdin's projections of the states", "program": "our DFT code", "known_error": "In our tests on eleven compounds of Cr to Ni, VASP's U, which acts on other orbitals than our DFT code's, gave the d states 1 to 9 points more of the valence edge, in one made the lowest empty state another band's, and moved the d states' centre up by up to 0.4 eV and the anion's p down by up to 0.6 in the five where those were compared, while another choice of orbitals often changes a share by 10 to 60% of itself."}, "notes": ["Our DFT code projects the states on free atoms' orbitals, made orthogonal by Löwdin's method, and our own script averages over energy, so counts and shares are approximate.", "A shell's centre is the mean energy of the middle 80% of its filled states, over all its element's atoms, and its marks are the means around their 10% and 90% points. Its count includes its share of the bonds, so a formally empty shell has one too.", "What a shell has below the lowest energy that is counted, as in the 2s bands of N, O and F, is left out, so its count can be short.", "Energies are from the valence-band top, and states are counted down to −12 eV, or −17 for Ba 5p. A shell may have gaps between its marks, so its centre is a mean and needn't be a level. Weight in a distant band can pull a mark far out, and the centre too.", "The U lowers the filled states of the shell that it acts on and raises the empty ones, so these figures depend on its size.", "The shares of the highest filled and the lowest empty state are means over any states that are degenerate with them. Those within 0.3 eV can differ, since a flatter band nearby can outweigh that state.", "The rest of the states lies in shells that aren't named, such as most elements' outer s, or in no orbital, as between the atoms. Most metals' empty p shells aren't projected on, so their neighbours' counts and shares take in part of that weight.", "The empty d shell of Ba is projected on for the shares, and not for the counts.", "The d shell of Ba is wide enough to take in part of the neighbours' states, so its weight in the filled states can be too high.", "These states are calculated without spin–orbit coupling, which would split Ba 5p.", "The remaining notes are on the crystal's structure and ground state.", "In our tests on five chlorides and bromides, the gap in r²SCAN with a U was up to 1.5 eV too narrow. We have tested no fluoride, whose gap may be several eV too narrow.", "r²SCAN+U can choose the wrong magnetic order, or give one to a crystal that really has none.", "With a U, an order of the d orbitals can distort a crystal far more than it really does."], "caution": "The crystal's structure or ground state is in some doubt; see the notes after the results.", "structure": {"cell": {"a": 5.656, "b": 7.354, "c": 7.408, "alpha": 85.14, "beta": 69.86, "gamma": 68.84}, "sites": [["Ba", "2i", 0.2411, 0.1939, 0.331], ["Fe", "2i", 0.123, 0.7932, 0.0785], ["Fe", "2i", 0.3909, 0.4158, 0.7002], ["F", "2i", 0.01, 0.5811, 0.1699], ["F", "2i", 0.0263, 0.9135, 0.3209], ["F", "2i", 0.2167, 0.0344, 0.9637], ["F", "2i", 0.2416, 0.6961, 0.8099], ["F", "2i", 0.2579, 0.532, 0.4642], ["F", "2i", 0.4823, 0.1603, 0.5905], ["F", "2i", 0.4941, 0.6866, 0.0575]], "relaxed_in": "r²SCAN+U (U = 2.5 eV on Fe)", "starting_structure": "a calculated one from the Open Quantum Materials Database"}, "values": {"filled_shells": {"Ba 5p": {"electrons_per_atom": 6.0, "centre_eV": -12.1, "lower_mark_eV": -12.2, "upper_mark_eV": -11.2}, "Fe 3d": {"electrons_per_atom": 5.8, "centre_eV": -5.64, "lower_mark_eV": -9.3, "upper_mark_eV": -1.3}, "F 2p": {"electrons_per_atom": 5.7, "centre_eV": -5.32, "lower_mark_eV": -7.1, "upper_mark_eV": -3.9}}, "shares_within_0.3_eV_of_the_valence_band_top_percent": {"Fe 3d": 94, "F 2p": 6}, "shares_within_0.3_eV_of_the_conduction_band_bottom_percent": {"Fe 3d": 91, "F 2p": 8}, "shares_of_the_highest_filled_state_percent": {"Fe 3d": 95, "F 2p": 4}, "shares_of_the_lowest_empty_state_percent": {"Fe 3d": 93, "F 2p": 6, "the rest": 1}, "other_spins_edge_below_the_valence_band_top_eV": 1.77, "other_spins_edge_above_the_conduction_band_bottom_eV": 3.01, "top_and_bottom_have_opposite_spins": true}, "ground_state": {"method": "r²SCAN+U", "program": "our DFT code", "energy_above_hull_meV_per_atom": 7, "magnetic_order": "ferrimagnetic", "kind_of_order_is_decided_in_this_method": false}, "notes_on_the_results": {"notes": ["The highest energy at which Ba 5p holds most of the states is −11.95 eV, and the next band begins 2.20 eV above that.", "The remaining notes are on the crystal's structure and ground state.", "The crystal's relaxation began in space group C2/c with 20 atoms in the primitive cell, and didn't keep that symmetry.", "Started from a learned potential's guess instead, DFT relaxes the crystal into another form, with space group C2 and 13.41 Å³ per atom, which is 5 meV per atom lower.", "The crystal lies 7 meV per atom above another structure of this formula, one from the Materials Project in space group P2_1/c.", "The electrons with a U may settle in several states, and this is the lowest that a search found in this cell."]}, "run_times": {"this_property": ["Our DFT code, r²SCAN+U single point with density of states, 2 runs (20 atoms, 150 k-points, 704-point k-mesh for the density of states, spin-polarised): 2.6 to 2.9 min each on 16 vCPUs (AMD EPYC).", "Of these, the runs added for the analysis of the shells (methods run: r²SCAN+U) used 42 vCPU-minutes.", "Of these, the runs added for the analysis of the band edges (methods run: r²SCAN+U) used 46 vCPU-minutes.", "A calculation may also rest on runs that weren't added for it."]}}